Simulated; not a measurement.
{"step": "C2H6* → C2H5* + H*", "face": "tetragonal WSi₂(112)", "about": "Part of a network of reactions for the thermal atomic layer deposition of WSi2 on itself. The slab was cut from the crystal at rev-vdW-DF2's lattice (a = 3.226, c = 7.858 Å), and is 8.4 Å thick, with its lowest 57% of atoms held and Si outermost. In rev-vdW-DF2 it had the lowest surface energy of 19 endings of 9 low-index faces that aren't polar, each in its smallest cell, at chemical potentials midway between those of the film's equilibria with its two neighbouring solids. In rev-vdW-DF2's tests of this slab with Cl, CO and an adatom, a finer k-mesh than the energies' moved an energy of adsorption by up to 0.005 eV (0.3%), a wider cell (where the site was the same) by 0.04 eV (2.4%), and more held layers by 0.09 eV (5.5%), where the percentages are of those energies' mean size. Its outer atoms shift off their symmetric places, in patterns that lie within 0.02 eV a cell of one another. The film is taken to be this form of the crystal, though it may grow in another, or be amorphous.", "method": "Plane-wave PAW DFT in our DFT code. rev-vdW-DF2 made the structures and vibrations, from starts that learned potentials proposed, and r²SCAN+rVV10, optB88-vdW and RPBE are single points on those structures. optB88-vdW is close kin to rev-vdW-DF2, so their agreement shows little, and RPBE has no dispersion, so it binds large fragments too weakly. A star marks what is adsorbed. Each fragment is alone in its cell on a clean face, where a film that grows is crowded and rough. Energies are electronic, with no zero-point energy unless they say so. The slab is W24Si60, with its lowest 48 atoms held, in a cell of 1.24 nm² by 25 Å, with a dipole correction. Its k-mesh is 2×2 shifted for structures and 3×3 for energies, which are extrapolated from a Gaussian smearing of 0.2 eV. Each energy had a search for lower electronic states. rev-vdW-DF2's also tested for a magnet, and the other methods have spin only where it found one. Wavenumbers are with the slab held still, so by the reduced mass the stretch of a bond to one of its atoms is too low, by up to about half where that atom is much the lighter. Reactants and products are each at their lowest found, and apart, from runs that aren't among those timed here. Free molecules and solids were relaxed in rev-vdW-DF2 too, in cells and meshes of their own, and each method has one cutoff for them and the slab. Atoms count as bonded within 1.22 times the sum of their covalent radii plus 0.1 Å, and hollows of different stacking aren't told apart.", "search": "The learned potential PET-MAD began 18 scans and 40 guesses with the bonds half made, and refined the lowest, which it also tried at 24 other places. Another learned potential climbed from 32 copies of the lowest tops. DFT tried 4 of the lowest paths, and a lower one may exist. Moves between sites and conformers are taken to be faster than the step. One calculator jumped between all these structures, which is the likely cause of any warning on its trajectory's energy.", "known_errors": ["Against 15 barriers of small molecules on Ru, Rh, Ir and NiAl, derived from measurements (three are those of functionals that match molecular beams, one of them RPBE), the mean absolute error was 0.41 eV (46% of the mean size) in rev-vdW-DF2, 0.50 (55%) in r²SCAN+rVV10, 0.35 (39%) in optB88-vdW and 0.16 (18%) in RPBE. On average rev-vdW-DF2 put the 7 from the gas 0.56 eV (77%) too low, the 5 splittings on the surface 0.29 eV (31%) too low and the 3 recombinations 0.28 eV (22%) too high. In rev-vdW-DF2, 29 differences between them of over 0.2 eV (0.87 on average) were 58% off, and 86% had the right sign. So rev-vdW-DF2 missed our pass mark (0.2 eV and 25%, with differences under 50% off and 85% right in sign). RPBE met it. Trends between faces are barely tested. No measured case had a halogen, a precursor or a large ligand, or was on Mo or a silicide.", "A random 162 steps were searched again on PET-MAD alone, about three times as hard and from another seed. In rev-vdW-DF2 its top was over 0.1 eV lower (about 14% of a typical barrier) in 24, and that much higher in 11. Only 10 of the lower ones were converged saddles that lead to the products, and those were at most 0.5 eV lower.", "As a test of the program alone, VASP made r²SCAN+rVV10 single points on the same structures for 1099 steps of smaller fragments without spin. Its barriers differed from our DFT code's by a mean 0.004 eV (0.6% of their mean size), and by at most 0.03."], "outcome": "The top is a saddle that was converged on DFT's forces, with a negative curvature along its mode. DFT relaxations from its two sides gave the structures before and after it. Those could stop at 0.05 eV/Å, so either may be a shelf and no true minimum.", "top_above_the_reactants_eV": {"rev-vdW-DF2": 1.31, "r²SCAN+rVV10": 1.27, "optB88-vdW": 1.42, "RPBE": 1.48, "range": "0.21 eV, 15% of their mean size (0.15 eV without RPBE)"}, "top_above_the_free_molecule_eV": {"rev-vdW-DF2": 1.07, "r²SCAN+rVV10": 1.03, "optB88-vdW": 1.13, "RPBE": 1.6, "range": "0.57 eV, 47% of their mean size (0.10 eV without RPBE)", "signs": "agree"}, "reaction_energy_eV": {"rev-vdW-DF2": -0.89, "r²SCAN+rVV10": -1.07, "optB88-vdW": -0.88, "RPBE": -0.76, "range": "0.31 eV, 34% of their mean size (0.19 eV without RPBE)", "signs": "agree"}, "rates": {"about": "By transition-state theory, at kT/h over the highest in free energy of the top and the two sides, with no tunnelling, diffusion or count of equivalent paths. Where two fragments meet, a constant is per site, and is to be multiplied by both coverages. The adsorbate's atoms vibrate harmonically on a rigid slab, with imaginary modes and those under 50 cm⁻¹ raised to that, which understates the entropy of what is loosely bound.", "°C": [200, 300, 400], "forward": {"rev-vdW-DF2_zero_point_change_to_the_top_eV": -0.15, "rev-vdW-DF2_prefactor_over_the_top_at_300_°C_per_s": "1.5e+11", "log10_rate_constant_per_s": {"rev-vdW-DF2": [-1.2, 1.0, 2.5], "r²SCAN+rVV10": [-0.7, 1.4, 2.8], "optB88-vdW": [-2.3, 0.0, 1.7], "RPBE": [-3.0, -0.5, 1.2], "range": [2.3, 1.9, 1.6], "range_without_RPBE": [1.6, 1.4, 1.1]}}, "backward": {"rev-vdW-DF2_zero_point_change_to_the_top_eV": -0.07, "rev-vdW-DF2_prefactor_over_the_top_at_300_°C_per_s": "1.2e+13", "log10_rate_constant_per_s": {"rev-vdW-DF2": [-9.6, -5.6, -2.8], "r²SCAN+rVV10": [-11.1, -6.8, -3.8], "optB88-vdW": [-10.7, -6.5, -3.5], "RPBE": [-10.1, -6.0, -3.1], "range": [1.5, 1.2, 1.0], "range_without_RPBE": [1.5, 1.2, 1.0]}}, "from_the_gas": {"about": "Of an ideal gas that is trapped at every collision, and then either leaves or takes this step, on 15 sites a nm².", "collisions_per_site_and_s_at_10_Pa": [15000.0, 13000.0, 12000.0], "log10_chance_per_collision": {"rev-vdW-DF2": [-12.9, -11.0, -9.7], "r²SCAN+rVV10": [-12.5, -10.6, -9.3], "optB88-vdW": [-13.5, -11.5, -10.1], "RPBE": [-18.6, -15.7, -13.6], "range": [6.1, 5.1, 4.3], "range_without_RPBE": [1.0, 0.9, 0.8]}}}, "in_rev-vdW-DF2": {"apart": {"C2H6*": "no bond to the slab", "C2H5*": "C to 1 Si", "H*": "H to 1 Si"}, "along_the_path": {"before": {"eV_against_the_top_on_the_structures_mesh": -1.35, "parting_C1–H3_Å": 1.1, "bonded": "no bond to the slab"}, "top": {"eV_against_the_top_on_the_structures_mesh": 0.0, "parting_C1–H3_Å": 1.44, "bonded": "C to 1 Si; H to 1 Si"}, "after": {"eV_against_the_top_on_the_structures_mesh": -1.53, "parting_C1–H3_Å": 3.14, "bonded": "C to 1 Si; H to 1 Si"}}, "at_the_top": {"bonds_to_the_slab_Å": {"C1–Si(s)": [2.17], "H3–Si(s)": [1.74]}, "own_bonds_Å": {"C1–H2": 1.11, "C1–H4": 1.1, "C1–C5": 1.52, "C5–H6": 1.1, "C5–H7": 1.1, "C5–H8": 1.1}, "bader_charge_e": -0.36, "bader_charges_e": {"C1": -0.38, "H2": 0.05, "H3": -0.13, "H4": 0.04, "C5": 0.03, "H6": 0.01, "H7": 0.01, "H8": 0.01}, "work_function_eV": {"clean": 4.63, "with_it": 4.11}, "largest_move_of_a_slab_atom_Å": 0.12, "wavenumbers_cm-1": "1225i 38 85 105 191 234 377 673 746 924 969 1032 1123 1194 1342 1364 1433 1437 1472 2900 2932 2955 2994 3014", "structure_Å": "C1 0.00 0.00 2.10; H2 -0.44 0.99 2.30; H3 0.44 -0.76 0.96; H4 1.06 0.09 2.41; C5 -0.77 -1.11 2.81; H6 -0.72 -0.98 3.90; H7 -1.83 -1.11 2.51; H8 -0.36 -2.10 2.57; Si(s) -0.41 0.43 0.01"}}, "notes": ["In RPBE the reactant lies above the free molecule at this structure, so that method's rates here mean little.", "No barrier was sought between the gas and its adsorbed state."], "run_times": ["a search for a fragment's poses with the learned potential PET-MAD (92 atoms): 224 s on 16 vCPUs (AMD EPYC).", "a search for a step's saddles with the learned potential PET-MAD (92 atoms): 1,037 s on 16 vCPUs (AMD EPYC).", "rev-vdW-DF2 search for a saddle and its ends in our DFT code, with the learned potential PET-MAD choosing the steps, 2 runs (92 atoms): 784 to 1,005 s each on 16 vCPUs (Intel Xeon).", "rev-vdW-DF2 relaxation of a slab in our DFT code (84 atoms): 26 s on 16 vCPUs (AMD EPYC).", "rev-vdW-DF2 single point on a slab in our DFT code, with a search for lower electronic states, 3 runs (84 to 92 atoms): 16 to 462 s each on 16 vCPUs (AMD EPYC, Intel Xeon).", "r²SCAN+rVV10 single point on a slab in our DFT code, with a search for lower electronic states, 2 runs (84 to 92 atoms): 82 to 106 s each on 16 vCPUs (AMD EPYC).", "optB88-vdW single point on a slab in our DFT code, with a search for lower electronic states, 2 runs (84 to 92 atoms): 29 to 63 s each on 16 vCPUs (AMD EPYC, Intel Xeon).", "RPBE single point on a slab in our DFT code, with a search for lower electronic states, 2 runs (84 to 92 atoms): 19 to 48 s each on 16 vCPUs (AMD EPYC, Intel Xeon).", "searches for saddles and their ends with a learned potential, and not DFT (92 atoms): 25 s on one shared H100.", "rev-vdW-DF2 force constants of an adsorbate by finite differences in our DFT code, 2 runs (92 atoms): 721 to 1,025 s each on 16 vCPUs (Intel Xeon)."]}